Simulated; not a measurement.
{"formula": "ZnBeTe2", "space_group": "Cm", "property": "electronic permittivity and Born charges", "method": {"name": "HSE06 perturbation theory, with the ions held, on the structure from r²SCAN+rVV10", "program": "dft", "known_error": "In our tests of HSE06 on 19 crystals without moments, the electronic permittivity was typically 2% from the measured one, and at worst 35% too low."}, "notes": ["The indices and the reflectance, at normal incidence, hold well below the gap and above the vibrations, and the polarisability is by Clausius and Mossotti's relation. A single permittivity is a mean over directions, and the single index and the reflectance follow from the mean electronic permittivity. The principal indices are listed lowest first, and the birefringence is their spread.", "Tensors have x along a and y in the plane of a and b, and a Born tensor is that of the atom at its site's listed position, with a row for each direction of the field. An element's sites are numbered in the structure's order.", "The structure's stability wasn't tested in HSE06.", "The values leave out spin–orbit coupling.", "The remaining notes are on the crystal's structure and ground state.", "The gap in r²SCAN+rVV10 is typically 20 to 30% too narrow, by our tests.", "With spin–orbit coupling a gap in r²SCAN+rVV10 is usually too narrow, so it needn't be nearer the real one than the gap without."], "caution": "Some of these results are doubtful; see the notes after them.", "structure": {"cell": {"a": 13.708, "b": 4.135, "c": 7.194, "beta": 99.76}, "sites": [["Zn", "2a", 0, 0, 0], ["Zn", "2a", 0.2452, 0, 0.7389], ["Be", "2a", 0.4945, 0, 0.4875], ["Be", "2a", 0.7491, 0, 0.249], ["Te", "2a", 0.1941, 0, 0.074], ["Te", "2a", 0.439, 0, 0.7916], ["Te", "2a", 0.6757, 0, 0.5368], ["Te", "2a", 0.9306, 0, 0.3193]], "relaxed_in": "r²SCAN+rVV10", "starting_structure": "a calculated one from the Alexandria database"}, "values": {"electronic_permittivity": 7.11, "refractive_index": 2.67, "principal_refractive_indices": [2.659, 2.66, 2.679], "birefringence": 0.02, "reflectance_below_the_gap": 0.207, "electronic_polarisability_Å3_per_formula_unit": 16.1, "electronic_permittivity_tensor": [[7.07, 0, -0.02], [0, 7.08, 0], [-0.02, 0, 7.17]], "born_charges_e": [{"site": "Zn1", "mean": 1.93, "tensor": [[1.91, 0, 0.09], [0, 1.87, 0], [-0.03, 0, 2.02]]}, {"site": "Zn2", "mean": 1.94, "tensor": [[1.93, 0, -0.04], [0, 1.85, 0], [0.12, 0, 2.03]]}, {"site": "Be1", "mean": 1.51, "tensor": [[1.53, 0, -0.1], [0, 1.56, 0], [0, 0, 1.46]]}, {"site": "Be2", "mean": 1.51, "tensor": [[1.51, 0, 0.03], [0, 1.63, 0], [-0.11, 0, 1.4]]}, {"site": "Te1", "mean": -1.71, "tensor": [[-1.63, 0, -0.01], [0, -1.81, 0], [-0.04, 0, -1.7]]}, {"site": "Te2", "mean": -1.81, "tensor": [[-1.76, 0, 0.02], [0, -1.71, 0], [0.05, 0, -1.95]]}, {"site": "Te3", "mean": -1.74, "tensor": [[-1.82, 0, 0.03], [0, -1.67, 0], [0.02, 0, -1.73]]}, {"site": "Te4", "mean": -1.64, "tensor": [[-1.68, 0, -0.02], [0, -1.72, 0], [0.01, 0, -1.53]]}]}, "ground_state": {"method": "r²SCAN+rVV10", "program": "dft", "energy_above_hull_meV_per_atom": 12, "magnetic_order": "none"}, "notes_on_the_results": {"notes": ["Those differ slightly, which adds to the error of any difference between the runs, and can by itself fail a check.", "The field's first k-mesh was too coarse, so HSE06's response is from a finer one."]}, "run_times": {"this_property": ["HSE06 single point (8 atoms, 24 k-points): 15 s on 16 vCPUs (AMD EPYC).", "HSE06 DFPT permittivity and Born charges with their ground state (8 atoms, 24 k-points): 12 min on 16 vCPUs (AMD EPYC).", "r²SCAN DFPT permittivity and Born charges with their ground state (8 atoms, 24 k-points): 76 s on 4 vCPUs (AMD EPYC).", "r²SCAN DFPT permittivity and Born charges with their ground state (8 atoms, 80 k-points, further k-points of its own for the field's response): 41 s on 16 vCPUs (AMD EPYC).", "HSE06 DFPT permittivity and Born charges with their ground state (8 atoms, 80 k-points, further k-points of its own for the field's response): 2.1 min on 32 vCPUs (AMD EPYC).", "Together these used 4.6 vCPU-hours."]}}